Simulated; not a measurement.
{"formula": "Sr2Si5N8", "space_group": "Pmn2_1", "property": "surface energy and band edges", "of": {"face": "(0 0 1)", "terminations": ["half a plane of Si, with Sr at 0.31 Å beneath it as cut", "half a plane of Si, with Si at 0.55 Å and Sr at 0.92 Å beneath it as cut"]}, "method": {"name": "r²SCAN on a slab", "program": "dft"}, "notes": ["The cut leaves half of one plane on each side, and a face that ends in a whole plane can have very different values.", "The cut breaks 17.9 Sr–N (2.55 to 3.17 Å) and 7.7 Si–N (1.66 to 1.77 Å) bonds per nm², for the two new faces together.", "The slab's two sides differ, so its energy and stress are their means, and any pair of numbers is in the order of the terminations.", "The slab is bare and stoichiometric. A learned potential (PET-OMat) chose its cut.", "The remaining notes are on the crystal's structure and ground state.", "The gap in r²SCAN is typically 20 to 30% too narrow, by our tests."], "caution": "Some of these results are doubtful; see the notes after them.", "structure": {"cell": {"a": 5.707, "b": 6.834, "c": 9.331}, "sites": [["Sr", "2a", 0, 0.117, 0], ["Sr", "2a", 0, 0.1285, 0.3682], ["Si", "2a", 0, 0.5801, 0.9071], ["Si", "2a", 0, 0.5982, 0.4663], ["Si", "2a", 0, 0.9453, 0.6907], ["Si", "4b", 0.2482, 0.6672, 0.1854], ["N", "2a", 0, 0.414, 0.5951], ["N", "2a", 0, 0.5746, 0.0965], ["N", "2a", 0, 0.8093, 0.8462], ["N", "2a", 0, 0.8255, 0.5299], ["N", "4b", 0.2473, 0.0872, 0.6964], ["N", "4b", 0.2494, 0.5559, 0.3573]], "relaxed_in": "r²SCAN", "starting_structure": "a calculated one from the Materials Project", "slab": {"atoms": 180, "thickness_A": 28.0, "surface_cell": {"a": 5.71, "b": 13.67, "gamma": 90.0}}}, "values": {"mean_surface_energy_J_per_m2": null, "ionisation_energy_eV": null, "electron_affinity_eV": null}, "ground_state": {"method": "r²SCAN", "program": "dft", "energy_above_hull_meV_per_atom": 0, "magnetic_order": "none"}, "notes_on_the_results": {"notes": ["As cut, the slab has an electric field inside, from a polar cut or from charge that passes between its sides, and it wasn't relaxed. Another termination of this face needn't have one. Such a field tilts a slab's levels, and makes its energy depend on its thickness. So its figures are unreliable, and none is given as a value."], "on_the_method": {"known_error": "None applies, since it gives no value."}}, "run_times": {"this_property": ["The learned potential PET-OMat, first guess at the structure, which DFT may not use (30 atoms): 10 s on 4 vCPUs (Intel Xeon).", "The learned potential PET-OMat, screening and relaxations of candidate slabs, 4 runs (at most 128 atoms): from 2.5 min (1 face) to 14 min (13 faces) on 16 vCPUs (AMD EPYC), summing to 29 min.", "r²SCAN single point, 14 runs: from 14 s (60 atoms, 4 k-points, cell with vacuum) to 12 min (180 atoms, 40 k-points, cell with vacuum) on 16 vCPUs (AMD EPYC), summing to 30 min.", "r²SCAN single point, 5 runs: from 17 s (30 atoms, 36 k-points) to 93 s (60 atoms, 9 k-points, cell with vacuum) on 4 vCPUs, summing to 3.4 min.", "r²SCAN relaxation in a fixed cell, 2 runs (60 atoms, cell with vacuum, 6 steps): 77 s (6 k-points) and 2.0 min (9 k-points) on 4 vCPUs (Intel Xeon).", "r²SCAN relaxation in a fixed cell (60 atoms, 42 k-points, cell with vacuum, 5 steps): 6 s on one H100 GPU.", "r²SCAN relaxation in a fixed cell, 4 runs (cell with vacuum): from 29 s (60 atoms, 6 k-points, 8 steps) to 4.0 min (90 atoms, 42 k-points, 6 steps) on 16 vCPUs (AMD EPYC), summing to 6.1 min.", "HSE06 single point with band energies (30 atoms, 18 k-points, bands at 3 k-points): 31 s on 16 vCPUs (AMD EPYC).", "r²SCAN single point with band energies, 2 runs (30 atoms, bands at 1 k-point): 17 s (18 k-points) and 17 s (24 k-points) on 4 vCPUs (AMD EPYC).", "r²SCAN single point with band energies, 2 runs (90 atoms, cell with vacuum): 77 s (9 k-points, bands at 14 k-points) and 95 s (12 k-points, bands at 18 k-points) on 16 vCPUs (AMD EPYC).", "HSE06 single point, 3 runs (60 atoms, cell with vacuum): from 8.0 min (6 k-points) to 25 min (12 k-points) on 16 vCPUs (AMD EPYC), summing to 46 min.", "Together these used 31 vCPU-hours and 6 s of an H100.", "These runs were for 4 cuts of its faces together."]}}